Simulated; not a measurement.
{"formula": "Li2O2", "space_group": "P-6m2", "property": "Seebeck coefficient against doping and temperature", "of": {"carriers": "holes"}, "method": {"name": "Boltzmann equation at a constant relaxation time, on HSE06's bands with spin–orbit coupling, as our own script fitted them to its levels and r²SCAN's", "program": "The DFT code and BoltzTraP2 26.3.1", "known_error": "In our only tests with gaps over 1 eV in r²SCAN, on three oxides and TiCoSb, whose gaps reach 2.2 eV, it fell short of all 14 measured coefficients, typically by a third."}, "notes": ["BoltzTraP2 interpolated the bands from 302 k-points that symmetry leaves distinct, and misses further points near the edges by about 1 meV.", "Each mass is that of one parabolic band with as many holes and the same conductivity or Seebeck coefficient.", "The values without an axis are for grains of all orientations side by side.", "While one sign of carrier conducts, the coefficient depends on how the relaxation time changes with energy, and not on its length. The second set of values has scattering in proportion to the density of states, which in doped crystals missed measurements by more, nearly always falling short, and sometimes had the wrong sign.", "Doping only moves the Fermi level in the static crystal's bands, which is crude at 10²¹ per cm³. Phonon drag and polarons are left out, and whether the crystal can be so doped or so heated isn't calculated.", "The remaining notes are on the crystal's structure and ground state.", "The gap in r²SCAN is typically 20 to 30% too narrow, by our tests."], "caution": "Some of these results are doubtful; see the notes after them.", "structure": {"cell": {"a": 3.096, "c": 3.94}, "sites": [["Li", "1a", 0, 0, 0], ["Li", "1d", "1/3", "2/3", 0.5], ["O", "2i", "2/3", "1/3", 0.1934]], "relaxed_in": "r²SCAN", "starting_structure": "a calculated one from the Alexandria database"}, "values": {"net_doping_per_cm3": [1e+18, 1e+19, 1e+20, 1e+21], "seebeck_coefficient_microvolt_per_K": {"300 K": [673, 476, 284, 117], "600 K": [773, 575, 378, 191], "900 K": [830, 632, 434, 243]}, "seebeck_coefficient_with_scattering_by_density_of_states_microvolt_per_K": {"300 K": [585, 389, 210, 82], "600 K": [707, 510, 315, 142], "900 K": [768, 570, 373, 187]}, "seebeck_coefficient_by_axis_microvolt_per_K": {"a": {"300 K": [676, 478, 288, 120], "600 K": [777, 579, 382, 195], "900 K": [835, 637, 440, 248]}, "c": {"300 K": [671, 473, 280, 114], "600 K": [768, 570, 373, 187], "900 K": [825, 627, 429, 237]}}, "conductivity_over_relaxation_time_1e18_per_ohm_m_s": {"300 K": [0.01, 0.1, 1.0, 11], "600 K": [0.01, 0.1, 1.0, 11], "900 K": [0.01, 0.1, 1.0, 10]}, "conductivity_over_relaxation_time_by_axis_1e18_per_ohm_m_s": {"a": {"300 K": [0.0079, 0.079, 0.79, 8.3], "600 K": [0.0082, 0.082, 0.82, 8.4], "900 K": [0.0083, 0.083, 0.83, 8.4]}, "c": {"300 K": [0.015, 0.15, 1.5, 15], "600 K": [0.015, 0.15, 1.5, 15], "900 K": [0.015, 0.15, 1.5, 14]}}, "fermi_level_below_the_valence_band_top_eV": {"300 K": [-0.13, -0.07, 0.0, 0.09], "600 K": [-0.32, -0.2, -0.08, 0.07], "900 K": [-0.53, -0.36, -0.18, 0.02]}, "conductivity_mass_in_electron_masses": {"300 K": [2.7, 2.7, 2.7, 2.7], "600 K": [2.7, 2.7, 2.7, 2.7], "900 K": [2.7, 2.7, 2.7, 2.7]}, "seebeck_mass_in_electron_masses": {"300 K": [4.0, 4.0, 4.2, 4.3], "600 K": [4.4, 4.4, 4.4, 4.5], "900 K": [4.5, 4.5, 4.5, 4.6]}, "highest_power_factor_over_relaxation_time_1e10_W_per_m_K2_s": {"300 K": 14, "600 K": 39, "900 K": 61}, "doping_at_that_power_factor_per_cm3": {"300 K": 9e+20, "600 K": 1e+21, "900 K": 1e+21}, "seebeck_coefficient_at_that_power_factor_microvolt_per_K": {"300 K": 124, "600 K": 191, "900 K": 243}, "gap_of_these_bands_eV": 3.9}, "ground_state": {"method": "r²SCAN", "program": "dft", "energy_above_hull_meV_per_atom": 31, "magnetic_order": "none"}, "notes_on_the_results": {"notes": ["The bands are r²SCAN's, corrected by a fit to HSE06's own levels at 69 k-points. Near the edges the fit misses a point that is left out of it by about 1 meV, on average.", "The bands have a gap of 3.90 eV, against a gap of 2.34 eV in r²SCAN with spin–orbit coupling.", "Within 0.3 eV of their top, the valence bands have maxima at Γ (one valley) and at Γ (one valley, 0.03 eV lower).", "The highest power factor is sought among the dopings of 10¹⁷ to 10²¹ per cm³ that give the coefficient the carriers' own sign, and leave the Fermi level within 0.5 eV of the gap. At 600 and 900 K it is still rising at one of those limits.", "The remaining notes are on the crystal's structure and ground state.", "The crystal lies 31 meV per atom above another structure of this formula, one from the Materials Project in space group P6_3/mmc."]}, "run_times": {"this_property": ["r²SCAN+SOC single point with band energies, 4 runs (4 atoms, 384 k-points): from 7 s (bands at 21 k-points) to 13 s (bands at 158 k-points) on 4 vCPUs (Intel Xeon), summing to 41 s.", "Gaussian-process model of a hybrid's correction to the bands, 3 runs: 1 s each on 4 vCPUs (Intel Xeon), summing to 3 s.", "HSE06+SOC single point with band energies, 2 runs (4 atoms, 180 k-points, light settings): 18 s (bands at 20 k-points) and 41 s (bands at 28 k-points) on 16 vCPUs (Intel Xeon).", "BoltzTraP2, band interpolation and Boltzmann transport (4 atoms, 6 bands, 302 irreducible k-points): 15 s on 4 vCPUs (Intel Xeon).", "BoltzTraP2, band interpolation and search for valleys (4 atoms, 6 bands, 302 irreducible k-points): 10 s on 4 vCPUs (Intel Xeon).", "Together these used 20 vCPU-minutes."]}}